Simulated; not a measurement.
{"formula": "NiP2", "space_group": "C2/c", "property": "relaxed structure and ground state", "method": {"name": "B3LYP", "program": "dft", "in_general": "The crystal is relaxed with density functional theory in a plane-wave PAW code, using B3LYP, a hybrid functional that was fitted to molecules, with a fifth of exact exchange, with spin. DFT starts from a learned potential's guess (PET-MAD or PET-OMat) where that lies near the starting structure, and from the starting structure too where the guess goes far. A few collinear magnetic orders are tried wherever a moment survives, and the relaxation keeps the starting symmetry unless such an order lowers it. All this is at 0 K, for perfectly ordered crystals, without zero-point energy, spin–orbit coupling, a Hubbard U or long-range dispersion forces. Here r²SCAN relaxes each crystal first and searches its magnetic orders. B3LYP then relaxes it again on a coarser k-mesh, and its energy is corrected to the usual mesh by the change that r²SCAN shows between the two. In HSE06, where we tested it, that leaves an error of about 2 meV per atom in an insulator, and up to 20 in a metal. Where both functionals give a crystal no moments and a gap of over 0.15 eV, and r²SCAN shows that the coarser mesh displaces its structure, that is corrected in the same way.", "caveats": ["Elemental Ni's magnetic order and energy are in doubt, since its d orbitals have several states. In our tests in HSE06, a ferromagnet of lower symmetry lay 0.05 eV per atom below the cubic one that was compared."]}, "notes": ["Elemental Ni's magnetic order and energy are in doubt, since its d orbitals have several states. In our tests in HSE06, a ferromagnet of lower symmetry lay 0.05 eV per atom below the cubic one that was compared."], "values": {"volume_Å3_per_atom": 15.64, "density_g_per_cm3": 4.27, "formation_energy_eV_per_atom": -0.448, "band_gap_eV": 1.84, "least_direct_gap_eV": 2.13, "magnetic_order": "none"}, "structure": {"cell": {"a": 6.728, "b": 5.619, "c": 5.662, "beta": 118.76}, "sites": [["Ni", "4c", 0.25, 0.25, 0], ["P", "8f", 0.1884, 0.1179, 0.331]], "relaxed_in": "B3LYP", "starting_structure": "a measured one from the Crystallography Open Database", "before_relaxation": {"space_group": "C2/c", "cell": {"a": 6.352, "b": 5.604, "c": 5.621, "beta": 119.62}, "sites": [["Ni", "4c", 0.25, 0.25, 0], ["P", "8f", 0.1995, 0.1153, 0.3361]]}}, "measured": ["Measured at an unlisted temperature: a = 6.352 Å, b = 5.604 Å, c = 5.621 Å and β = 119.62° (Kristallografiya 45, 974, 2000; COD 1526196). The relaxed volume is 7.9% larger. In the measured cell, the relaxed fractional coordinates put every atom within 0.07 Å of its measured place."], "notes_on_the_results": {"notes": ["Relaxed NiP₂: space group C2/c, 6 atoms in the primitive cell, 15.64 Å³ per atom, 4.27 g/cm³", "Neighbours: Ni has 4 P at 2.23 Å [NiP₄ square]. P has 2 Ni at 2.23 Å and 2 P at 2.24 Å. The shortest Ni–Ni distance is 3.19 Å.", "Formation energy: −0.448 eV per atom, from ferromagnetic fcc Ni (space group Fm-3m) and black P (space group Cmce; measured enthalpies start from red P or else from white P, which lies higher).", "Magnetism: no moments. No lower state with moments came from a search in r²SCAN, or from a start with high spins in B3LYP.", "r²SCAN had relaxed the crystal to 14.69 Å³ per atom.", "Band gap (B3LYP): 1.84 eV, indirect, from a point near k = (0.5, 0.5, −0.4) to a point near k = (0.5, 0, −0.62). The least direct gap is 2.13 eV, at a point near k = (0.5, 0, −0.62). On this structure r²SCAN's gap is 0.61 eV, from a point near k = (0.43, 0.24, −0.39) to a point near k = (0.5, 0, −0.62), and its least direct gap is 0.67 eV. Here k is in the reciprocal axes of the conventional cell."]}, "run_times": {"this_calculation": ["r²SCAN single point, 5 runs (6 atoms): from 5 s (96 k-points, spin-polarised) to 10 s (480 k-points) on 4 vCPUs, summing to 36 s.", "r²SCAN relaxation (6 atoms, 216 k-points, 6 steps): 9 s on 4 vCPUs (AMD EPYC).", "B3LYP single point, 3 runs (6 atoms): from 7 s (100 k-points) to 20 s (100 k-points, spin-polarised) on 16 vCPUs (AMD EPYC), summing to 34 s.", "B3LYP single point (6 atoms, 100 k-points, spin-polarised): 36 s on 16 vCPUs (Intel Xeon).", "B3LYP relaxation (6 atoms, 100 k-points, 7 steps): 25 s on 16 vCPUs (AMD EPYC).", "r²SCAN single point with band energies, 3 runs (6 atoms, 245 k-points): from 6 s (bands at 15 k-points) to 13 s (bands at 322 k-points) on 4 vCPUs (Intel Xeon), summing to 27 s.", "B3LYP single point with band energies (6 atoms, 180 k-points, bands at 7 k-points): 25 s on 16 vCPUs (Intel Xeon).", "Together these used 37 vCPU-minutes."]}}